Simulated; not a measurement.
{"formula": "FeSbO2F2", "space_group": "C2/c", "property": "band gap", "method": {"name": "HSE06, without phonons or spin–orbit coupling, but for the values that name the coupling", "program": "dft", "known_error": "In our tests on 44 magnetic insulators of 3d metals, HSE06 missed the measured gap, mostly an edge of absorption, by 0.7 eV on average, and was usually too wide."}, "notes": ["Whether the gap is direct is judged in the zone of the magnetic cell, which is twice as large as the crystal's primitive cell and folds its bands.", "That is with the moments along c, and is only an estimate, since a magnet's band edges may be other states in the two methods.", "The remaining notes are on the crystal's structure and ground state.", "r²SCAN+U can choose the wrong magnetic order, or give one to a crystal that really has none."], "values": {"band_gap_eV": 2.33, "gap_type": "indirect", "least_direct_gap_eV": 2.38, "band_gap_with_spin_orbit_eV": 2.32, "sizes_of_the_largest_moments_within_atomic_spheres_μB": {"Fe": 4.08, "O": 0.1}}, "structure": {"cell": {"a": 11.917, "b": 4.989, "c": 5.512, "beta": 103.85}, "sites": [["Fe", "4c", 0.25, 0.25, 0], ["Sb", "4e", 0, 0.1836, 0.25], ["O", "8f", 0.0979, 0.0886, 0.9705], ["F", "8f", 0.1975, 0.4507, 0.6809]], "relaxed_in": "r²SCAN+U (U = 2.5 eV on Fe)", "starting_structure": "a measured one from the Crystallography Open Database"}, "ground_state": {"method": "r²SCAN+U", "program": "dft", "energy_above_hull_meV_per_atom": 0, "band_gap_eV": 1.59, "band_gap_with_spin_orbit_eV": 1.58, "magnetic_order": "antiferromagnetic"}, "notes_on_the_results": {"notes": ["The gap with spin–orbit coupling is HSE06's, less the 0.01 eV that the coupling takes from the gap in r²SCAN+U on this structure."]}, "run_times": {"this_property": ["HSE06 single point with band energies (24 atoms, 24 k-points, bands at 3 k-points, spin-polarised): 4.5 min on 16 vCPUs (AMD EPYC)."]}}